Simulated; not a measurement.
{"title": "A matched pair for the selective deposition of Al₂O₃: Al(iBu)₃, with aniline as the inhibitor, on Cu(111) and on SiOCH", "precursor": "Al(iBu)₃ [triisobutylaluminium]", "inhibitor": "aniline", "co-reactant": "H₂O [water]", "series": ["Selective deposition: each precursor, after aniline, on two surfaces. The first is bare Cu(111), and the second is methylated amorphous SiO₂ (a model of SiOCH), with 2.8 Si–CH₃ and 1.4 OH per nm²"], "method": "Plane-wave PAW DFT, on periodic slabs. Learned potentials quenched any glass and proposed the poses and paths, and r²SCAN+rVV10 refined the lowest, so it gives the structures, bond lengths and charges. The other functionals' energies are single points on those structures, with hybrids only where the slab has a gap. A lower pose or path may exist, and only a few sorts of first reaction were searched. On a layer those were up to three sorts at what is left of the surface, and one attack on the inhibitor.", "known_errors": "Such calculations failed our test of whether they predict a measured selectivity. A kinetic rule, which we fixed beforehand, turned their energies into a call of growth on one surface, on the other, or with no selectivity. It was right for 22 of 50 published cases (44%), where always saying “no selectivity” is right for 25. Of the 25 selective cases it got 6 and had 3 backwards, and it called 9 of the other 25 selective. Where all the functionals agreed it was right for 19 of 38. On 24 further cases it got 11, as does that same guess. This tests the slabs, the energies and that rule together, and says nothing of any one energy's accuracy. The simpler comparisons of rates that are given here weren't tested themselves, and neither they nor the methods' agreement should be read as a forecast of whether or where a film grows. Each surface is one small, ideal patch, which is taken to stay as it is. A rate is that of the most reactive site that was found, however scarce, so a face with few such sites can seem as reactive as one with many. Steps, grain boundaries, dirt, later reactions, the precursor's decomposition in the gas and the growth of nuclei are left out, so a ratio of first steps' rates isn't a film's selectivity. This method's transition states missed our check against measurements: r²SCAN+rVV10 put 18 of 19, mostly of small molecules on silicon and metals, lower against the gas than experiments do, and was off by 0.38 eV on average (76% of their mean size, or 3.7 decades in a rate at 250 °C), and rev-vdW-DF2 by 0.30 eV (59%). A second check judged r²SCAN+rVV10's mean errors by pass marks that we fixed beforehand. Its measurements are mostly of small molecules, and its desorptions mostly of weakly bound ones, near 200 K. The 55 free-energy barriers to desorption from metals were 22% off, mostly too high, which passes, but is no better than guessing one value for all (rev-vdW-DF2 was 30% off, mostly too low, and misses). Without Au and Ag r²SCAN+rVV10's error is 32%, which would miss. The 31 on bare oxides and graphite were 18% off, which passes (rev-vdW-DF2 was 29% off, and misses). The 20 prefactors of desorption were 1.5 decades off, mostly too high, which only just passes, but is no better than guessing one value for all. The 16 free-energy barriers to a first reaction on metals were 26% off, mostly too low, which misses (rev-vdW-DF2 was 26% off, mostly too low, and misses). The 14 free-energy barriers to a layer's decomposition on metals were 51% off, mostly too high, which misses, and is no better than guessing one value for all (rev-vdW-DF2 was 50% off, and misses). The worst was four times too high, in a perfect layer that left its fragments no free site, and 3 more layers gave no value. The 10 chances that a precursor reacts at a collision were 4.2 decades off, too high in 8, which misses, and is no better than guessing one value for all (rev-vdW-DF2 was 4.0 decades off, too high in 8, and misses). About half of those references are our estimates from the dose that saturates a face, whereas the calculation is for its best site. The 12 chances that H₂ or CH₄ reacts at a collision with a metal were 1.6 decades off, too high in 12, which passes (rev-vdW-DF2 was 1.0 decades off, too high in 10, and passes). The 43 full layers' densities were 27% off, which misses. On metals the outcome was right for 42 of 43 molecules that react on heating, and 18 of 27 that leave whole, which misses. Another 5 of its slowest cases hadn't ended. No rate was checked for a precursor of Mo, Ru or Hf, on a native oxide, or for any precursor on a layer. The SiOCH slab may not be in its lowest form. ", "definitions": "Energies are electronic ones, in eV, with no zero-point term. A binding energy, a top and a reaction energy count from the surface and the molecule apart, and are negative where they lie lower. A reaction's top is its highest saddle, or what stands in for one, and its products may lie higher still. Its barrier is that top above the whole molecule's bound state, as it's given. No barrier was searched between that state and the gas or a path's start, so the desorption barrier is taken as the binding's size. A reaction's values are those of the site where its path was followed, and its product may lie lower at another. A table of the fastest reaction's rates takes each method's own fastest at each temperature. But on a layer each reaction's way in from the gas was followed too, and gives the top where it's the harder step. A layer's loss counts from the intact layer, with any co-reactant apart. It's that of one of the better-held molecules, so a weaker one may go sooner, and the last ones later. A method that has no value for it is given r²SCAN+rVV10's in the fates. Those and the uptakes are a freshly dosed layer's, before any co-reactant. A star marks what is bound to the surface, and ·H a molecule or ligand that has taken up a hydrogen.", "rates": {"about": "Rates are by transition-state theory, from each named method's energies on r²SCAN+rVV10's structures, with a value for each temperature. The spread is the range of the methods' logarithms. rev-vdW-DF2 and optB88-vdW are close kin, so their agreement shows little. Gases are ideal, with their translation, rigid rotation, symmetry number and spin. Calculated vibrations are r²SCAN+rVV10's harmonic ones, of the whole molecule and of the surface's light atoms that it engages. A small imaginary one counts as real, and any under 50 cm⁻¹ is raised to that. Estimated vibrations come from a rule of ours, which turns a gas's rigid motions into soft vibrations and is fitted to calculated ones, so their prefactors are only typical ones. On 919 calculated states, most of them outside that fit, it misses the free energy's thermal part by 12% on average (about 13-fold in a rate at 280 °C), and by far more with bulky ligands, so it's shifted to match a like calculated state where there is one. For a bulky precursor that is bonded or reacting on an insulator's layer, that shift instead comes from fits of ours to how tightly its structure is held, made on about 4,000 calculated states. With each face left out in turn, they miss those states' thermal part by 5% on average (about threefold in a rate at 250 °C). They're less sure in the most crowded states, and at a top that is no saddle. On a conductor's layer the same fits are used, and are less sure, since they were made on insulators. They're corrected there by half of their mean miss on the clean face, for that precursor or else for others. Every site is taken to cover 0.2 nm², to match the calculated one, to ignore its neighbours and to trap each molecule that strikes it while it's empty. Desorption follows from that by detailed balance. “At once” marks a constant over kT/h, about 10¹³ s⁻¹, where this theory fails and no spread is given. A reaction's rate is how fast an unreacted site is converted for good, if that were its only reaction. A product can fall back until its by-product leaves, or until a further step uses it up, which is assumed to take a second. Only the time that a site spends unreacted is counted, so a rate can exceed that step's. A layer's group that leaves as a molecule counts as lost only once it's in the gas. An H atom that splits off an arriving molecule on a metal is assumed not to return. The rate includes the wait for a molecule, so it can't exceed the collisions, and methods that all reach that limit may still differ on the barrier. Tunnelling, other conformers and a weakly bound molecule's free gliding are left out, so the spread isn't the whole error. These are single steps on an ideal face, and not rates of growth.", "celsius": [150, 250, 350], "pressures_Pa": {"precursor": 10, "inhibitor": 100, "co-reactant": 100}}, "surfaces": {"Cu(111)": {"is": "bare Cu(111)", "work_function_eV": {"r²SCAN+rVV10": 4.94}}, "SiOCH": {"is": "methylated amorphous SiO₂ (a model of SiOCH), with 2.8 Si–CH₃ and 1.4 OH per nm²", "note": "This is one patch of 1.5 nm² of one glass, whose sites differ from each other and from other patches'. It has strained small rings, and hollows about 5 Å deep. Its methyls are all on top, where a real low-k film also has them inside, and often pores.", "slab's_band_edges_from_the_vacuum_eV": {"r²SCAN+rVV10": {"highest_filled": -7.73, "lowest_empty": -1.43}, "HSE06-D3(BJ)": {"highest_filled": -8.57, "lowest_empty": -1.24}}}}, "precursor_on_the_clean_surfaces": {"Cu(111)": {"cell": "1.48 nm², 108 atoms before the gas, 3×3 k-points and 510 eV", "whole_molecule": {"held_by": "3 bonds between its Al and the face's Cu", "shortest_distances_Å": {"its Al to the face's Cu": 2.73}, "its_most_stretched_bond": "Al–C, by 3%", "bader_charge_of_the_bound_molecule_e": 0.01, "binding_energy_eV": {"r²SCAN+rVV10": -1.83, "rev-vdW-DF2": -1.35, "optB88-vdW": -1.56, "spread": "0.48 eV (26%)"}, "vibrations": "calculated", "desorption": {"log10_prefactor_per_second_at_250_C": 18.6, "log10_rate_constant_per_second": {"r²SCAN+rVV10": [-3.7, 0.6, 3.5], "rev-vdW-DF2": [2.1, 5.3, 7.4], "optB88-vdW": [-0.4, 3.2, 5.7], "spread": [5.8, 4.7, 3.9]}}}, "fastest_reaction_by_r²SCAN+rVV10_at_250_C": {"equation": "Al(iBu)₃ → AlC₈H₁₈* + C₄H₈* + H*, in which further bonds part too", "doubts": ["Some of these results are doubtful; see the notes after them."], "sort": "scission of one of its C–H bonds", "lengths_at_its_top_Å": {"C–H, parting": 1.76}, "bader_charge_of_the_gas's_atoms_at_its_end_e": 0.2, "barrier_eV": {"r²SCAN+rVV10": 0.9, "rev-vdW-DF2": 0.9, "optB88-vdW": 0.95, "spread": "0.05 eV (6%)"}, "top_eV": {"rev-vdW-DF2": -0.46, "optB88-vdW": -0.61}, "reaction_energy_eV": {"r²SCAN+rVV10": -2.01, "rev-vdW-DF2": -1.48, "optB88-vdW": -1.65, "spread": "0.53 eV (26%)"}, "vibrations": "calculated", "log10_prefactor_per_second_at_250_C": 12.4, "notes_on_the_results": {"doubts": ["By r²SCAN+rVV10 at 250 °C its H could return within a second, so its rate holds only if that H is carried off.", "Another proposed path, which might be lower, came to nothing in DFT.", "Bonds other than its own changed too, and the energies include that.", "Its reaction energy is that of a lower form of the product, to which no way was calculated."]}}, "log10_rate_of_the_fastest_reaction_per_site_per_second": {"r²SCAN+rVV10": [3.0, 4.1, 4.2], "rev-vdW-DF2": [3.1, 3.7, 2.9], "optB88-vdW": [2.5, 4.0, 3.9], "spread": [0.6, 0.4, 1.3]}, "other_reactions": [{"equation": "Al(iBu)₃ → Al(iBu)₂* + iBu*", "r²SCAN+rVV10": {"reaction_energy_eV": -1.92}, "notes_on_the_results": {"doubts": ["At 250 °C its product mostly falls back."]}}]}, "SiOCH": {"cell": "1.45 nm², 109 atoms before the gas, 1×1 k-points and 540 eV", "doubts": ["Some of these results are doubtful; see the notes after them."], "whole_molecule": {"held_by": "1 bond between its Al and the face's O", "shortest_distances_Å": {"its Al to the face's O": 2.02}, "bader_charge_of_the_bound_molecule_e": 0.04, "binding_energy_eV": {"r²SCAN+rVV10": -1.3, "rev-vdW-DF2": -1.16, "optB88-vdW": -1.57, "HSE06-D3(BJ)": -1.4, "ωB97M-V": -1.39, "spread": "0.41 eV (32%)"}, "vibrations": "calculated", "desorption": {"log10_prefactor_per_second_at_250_C": 20.0, "log10_rate_constant_per_second": {"r²SCAN+rVV10": [5.7, 8.5, 10.3], "rev-vdW-DF2": [7.4, 9.9, 11.5], "optB88-vdW": [2.5, 5.9, 8.1], "HSE06-D3(BJ)": [4.6, 7.5, 9.5], "ωB97M-V": [4.6, 7.6, 9.6], "spread": [4.9, 4.0, 3.4]}}}, "fastest_reaction_by_r²SCAN+rVV10_at_250_C": {"equation": "O–H* + Al(iBu)₃ → O–Al(iBu)₂* + isobutane", "sort": "exchange of its iBu with the face's O–H", "lengths_at_its_top_Å": {"O–H, parting": 1.11, "Al–C, parting": 2.09, "H–C, forming": 1.6, "Al–O, forming": 1.91}, "barrier_eV": {"r²SCAN+rVV10": 0.3, "rev-vdW-DF2": 0.27, "optB88-vdW": 0.32, "HSE06-D3(BJ)": 0.29, "ωB97M-V": 0.45, "spread": "0.18 eV (60%)"}, "top_eV": {"r²SCAN+rVV10": -1.0, "rev-vdW-DF2": -0.89, "optB88-vdW": -1.25, "HSE06-D3(BJ)": -1.11, "ωB97M-V": -0.95, "spread": "0.36 eV (36%)"}, "reaction_energy_with_the_by_product_in_the_gas_eV": {"r²SCAN+rVV10": -2.38, "rev-vdW-DF2": -2.27, "optB88-vdW": -2.54, "HSE06-D3(BJ)": -2.43, "ωB97M-V": -2.42, "spread": "0.27 eV (11%)"}, "desorption_barrier_of_the_by_product_eV": {"r²SCAN+rVV10": 0.38, "rev-vdW-DF2": 0.33, "optB88-vdW": 0.51, "HSE06-D3(BJ)": 0.42, "ωB97M-V": 0.43, "spread": "0.18 eV (47%)"}, "vibrations": "calculated", "log10_prefactor_per_second_at_250_C": 13.1}, "log10_rate_of_the_fastest_reaction_per_site_per_second": {"r²SCAN+rVV10": [4.3, 4.2, 4.1], "rev-vdW-DF2": [4.3, 4.2, 3.9], "optB88-vdW": [4.3, 4.2, 4.2], "HSE06-D3(BJ)": [4.3, 4.2, 4.2], "ωB97M-V": [4.3, 4.2, 4.1], "spread": [0.0, 0.0, 0.3]}, "notes_on_the_results": {"doubts": ["The bound molecule comes within 2.8 Å of its periodic image, so its energy includes that contact."]}}}, "inhibitor_on_the_clean_surfaces": {"Cu(111)": {"cell": "0.88 nm², 64 atoms before the gas, 4×4 k-points and 510 eV", "whole_molecule": {"held_by": "1 bond between its N and the face's Cu", "shortest_distances_Å": {"its N to the face's Cu": 2.21}, "bader_charge_of_the_bound_molecule_e": 0.06, "binding_energy_eV": {"r²SCAN+rVV10": -1.18, "rev-vdW-DF2": -0.86, "optB88-vdW": -0.96, "spread": "0.32 eV (27%)"}, "vibrations": "calculated", "desorption": {"log10_prefactor_per_second_at_250_C": 17.2, "log10_rate_constant_per_second": {"r²SCAN+rVV10": [4.3, 6.8, 8.4], "rev-vdW-DF2": [8.1, 9.8, 11.0], "optB88-vdW": [6.9, 8.9, 10.2], "spread": [3.8, 3.0, 2.6]}}}, "fastest_reaction_by_r²SCAN+rVV10_at_250_C": {"equation": "aniline → NHPh* + H*, by N–H scission", "doubts": ["Some of these results are doubtful; see the notes after them."], "sort": "scission of its N–H bond", "lengths_at_its_top_Å": {"N–H, parting": 1.62}, "bader_charge_of_the_gas's_atoms_at_its_end_e": -0.78, "barrier_eV": {"r²SCAN+rVV10": 1.25, "rev-vdW-DF2": 1.4, "optB88-vdW": 1.56, "spread": "0.31 eV (25%)"}, "top_eV": {"r²SCAN+rVV10": 0.07, "rev-vdW-DF2": 0.54, "optB88-vdW": 0.6, "spread": "0.53 eV"}, "vibrations": "calculated", "log10_prefactor_per_second_at_250_C": 12.5, "notes_on_the_results": {"doubts": ["By r²SCAN+rVV10 at 250 °C its H could return within a second, so its rate holds only if that H is carried off.", "Its reaction energy is that of a lower form of the product, to which no way was calculated."]}}, "log10_rate_of_the_fastest_reaction_per_site_per_second": {"r²SCAN+rVV10": [0.6, 1.4, 1.3], "rev-vdW-DF2": [-3.9, -3.1, -2.5], "optB88-vdW": [-4.7, -3.7, -3.0], "spread": [5.3, 5.1, 4.3]}, "other_reactions": [{"equation": "aniline → C₆H₆N* + H*, by C–H scission"}]}, "SiOCH": {"cell": "1.45 nm², 109 atoms before the gas, 1×1 k-points and 540 eV", "whole_molecule": {"held_by": "1 hydrogen bond between its N and the face's H and 1 hydrogen bond between its H and the face's O", "shortest_distances_Å": {"its N to the face's H": 1.87, "its H to the face's O": 2.24}, "bader_charge_of_the_bound_molecule_e": 0.06, "binding_energy_eV": {"rev-vdW-DF2": -0.91, "optB88-vdW": -1.13, "HSE06-D3(BJ)": -1.05, "ωB97M-V": -0.98}, "vibrations": "calculated", "desorption": {"log10_prefactor_per_second_at_250_C": 17.6, "log10_rate_constant_per_second": {"r²SCAN+rVV10": [7.8, 9.7, 10.9], "rev-vdW-DF2": [8.1, 9.9, 11.1], "optB88-vdW": [5.4, 7.8, 9.3], "HSE06-D3(BJ)": [6.3, 8.5, 9.9], "ωB97M-V": [7.2, 9.2, 10.5], "spread": [2.7, 2.1, 1.8]}}}, "fastest_reaction_by_r²SCAN+rVV10_at_250_C": {"equation": "aniline → NHPh* + H*, by N–H scission, opening one of the face's Si–O bonds", "doubts": ["Some of these results are doubtful; see the notes after them."], "sort": "scission of its N–H bond", "lengths_at_its_top_Å": {"N–H, parting": 1.48, "O–Si, parting": 1.95, "H–O, forming": 1.08, "N–Si, forming": 1.84}, "bader_charge_of_the_gas's_atoms_at_its_end_e": -0.11, "barrier_eV": {"r²SCAN+rVV10": 1.51, "rev-vdW-DF2": 1.56, "optB88-vdW": 1.6, "HSE06-D3(BJ)": 1.48, "ωB97M-V": 1.52, "spread": "0.12 eV (8%)"}, "top_eV": {"r²SCAN+rVV10": 0.58, "rev-vdW-DF2": 0.65, "optB88-vdW": 0.48, "HSE06-D3(BJ)": 0.43, "ωB97M-V": 0.53, "spread": "0.22 eV (38%)"}, "vibrations": "calculated", "log10_prefactor_per_second_at_250_C": 12.2, "notes_on_the_results": {"doubts": ["By r²SCAN+rVV10 at 250 °C its product mostly falls back, so its rate rests on the assumed further step, and would be higher if that is quicker."]}}, "log10_rate_of_the_fastest_reaction_per_site_per_second": {"r²SCAN+rVV10": [-7.3, -8.1, -7.2], "rev-vdW-DF2": [-9.6, -8.7, -7.4], "optB88-vdW": [-7.5, -7.0, -5.9], "HSE06-D3(BJ)": [-6.1, -7.3, -6.7], "ωB97M-V": [-6.7, -7.5, -7.1], "spread": [3.5, 1.7, 1.5]}, "other_reactions": [{"equation": "OH* + aniline → NHPh* + H₂O", "r²SCAN+rVV10": {"reaction_energy_with_the_by_product_in_the_gas_eV": 0.24}}]}}, "inhibitor_layers": {"Cu(111)": {"form": "a layer of C₆H₆N from aniline, held by N–Cu bonds (aniline → C₆H₆N* + ½ H₂)", "height_Å": 6.4, "bonds_to_the_face": {"N–Cu": {"for_each_molecule": 2.0, "mean_Å": 2.04}}, "share_of_the_face_hidden_from_above": 1.0, "widest_opening_from_above_Å": 0.1, "widest_opening_with_one_missing_Å": 1.8, "energy_of_adding_the_first_eV": {"r²SCAN+rVV10": -0.46, "rev-vdW-DF2": -0.1, "optB88-vdW": -0.18, "spread": "0.36 eV (78%)"}, "loss_by_H₂O": {"equation": "C₆H₆N* + H₂O → aniline + OH*", "doubts": ["Some of these results are doubtful; see the notes after them."], "top_eV": {"r²SCAN+rVV10": 0.11, "rev-vdW-DF2": 0.24, "optB88-vdW": 0.2, "spread": "0.13 eV (118%)"}, "reaction_energy_with_the_by_product_in_the_gas_eV": {"r²SCAN+rVV10": 0.24, "rev-vdW-DF2": 0.18, "optB88-vdW": 0.34, "spread": "0.16 eV (67%)"}, "the_same_with_the_product_settled_to_a_lower_form_which_the_rates_do_not_use_eV": {"r²SCAN+rVV10": 0.1, "rev-vdW-DF2": 0.03, "optB88-vdW": 0.17, "spread": "0.14 eV (140%)"}, "vibrations": "calculated", "log10_rate_per_molecule_per_second": {"r²SCAN+rVV10": [0.7, 0.9, 1.0], "rev-vdW-DF2": [-0.9, -0.4, 0.0], "optB88-vdW": [-0.5, 0.0, 0.3], "spread": [1.6, 1.3, 1.0]}, "notes_on_the_results": {"doubts": ["The layer is crowded, in that its weakest molecule gains 0.6 eV less than a lone one in r²SCAN+rVV10. Any one molecule's loss can relieve that, so a fast loss may only thin the layer."]}}, "notes_on_the_results": {"doubts": ["At 200 °C, with the inhibitor at 100 Pa and what it gives off at 0.1 Pa, this layer's free energy is about 1.2 eV a cell above that of the clean face, by r²SCAN+rVV10 and a lone molecule's thermal terms. So it would fill only with more of the inhibitor, or less of that gas."]}}, "SiOCH": {"form": "a layer of C₆H₆N and H from aniline, held by N–Si bonds, in which each molecule has opened one of the face's own bonds (aniline → C₆H₆N* + H*)", "doubts": ["Some of these results are doubtful; see the notes after them."], "height_Å": 5.3, "bonds_to_the_face": {"N–Si": {"for_each_molecule": 1.0, "mean_Å": 1.73}}, "hydrogen_bonds": {"the face's O–H to its N": {"for_each_molecule": 0.2, "mean_Å": 1.81}}, "share_of_the_face_hidden_from_above": 0.88, "widest_opening_from_above_Å": 2.2, "widest_opening_with_one_missing_Å": 3.1, "face's_protons_left_in_the_cell": {"O–H": 8}, "energy_of_adding_the_first_eV": {"r²SCAN+rVV10": -0.95, "rev-vdW-DF2": -0.88, "optB88-vdW": -1.04, "HSE06-D3(BJ)": -1.04, "ωB97M-V": -0.98, "spread": "0.16 eV (17%)"}, "notes_on_the_results": {"doubts": ["By r²SCAN+rVV10 this form wouldn't be taken up in 100 s at 100 Pa and then stay for a second, between 100 and 300 °C, so the layer may not form.", "Its first molecule's energy is -0.95 eV in r²SCAN+rVV10, where the separate calculation of its reactions on the clean face gave -0.54, at another site or in another pose or cell.", "The layer with a hole lies 0.5 eV above the best packing of as many molecules, and one of its face's atoms is 3.3 Å from its place on the clean face. So the hole may be more reactive than a site that was never filled."]}}}, "precursor_on_a_full_layer": {"Cu(111)": {"note": "These take the layer as given, though r²SCAN+rVV10 doesn't show it to stay at 350 °C.", "cell": "1.48 nm², with 212 atoms in the slab and its layer, 2×2 k-points and a cutoff of 510 eV", "not_searched": ["The products of scission of its Al–iBu bond didn't keep their bonds as DFT relaxed them."], "whole_molecule": {"held_by": "no bond or hydrogen bond, going by distances", "shortest_distances_Å": {"its Al to an inhibitor's H": 2.86}, "height_of_its_Al_above_the_undisturbed_layer's_highest_heavy_atom_Å": 3.1, "bader_charge_of_the_bound_molecule_e": 0.0, "binding_energy_eV": {"r²SCAN+rVV10": -0.67, "rev-vdW-DF2": -0.63, "optB88-vdW": -0.94, "spread": "0.31 eV (46%)"}, "vibrations": "estimated", "desorption": {"log10_rate_constant_per_second": {"r²SCAN+rVV10": [12.7, "at once", "at once"], "rev-vdW-DF2": ["at once", "at once", "at once"], "optB88-vdW": [9.5, 11.4, 12.7]}}}, "fastest_reaction_by_r²SCAN+rVV10_at_250_C": {"equation": "Al(iBu)₃ → C₁₂H₂₆Al* + H*, by C–H scission", "doubts": ["Some of these results are doubtful; see the notes after them."], "sort": "scission of one of its C–H bonds", "lengths_at_its_top_Å": {"C–H, parting": 1.59}, "vibrations": "estimated", "log10_prefactor_per_second_at_250_C": 12.5, "notes_on_the_results": {"doubts": ["By r²SCAN+rVV10 at 250 °C its H could return within a second, so its rate holds only if that H is carried off.", "Its saddle wasn't followed down to the reactants and the products.", "The search drew one of the face's own Cu atoms 5.5 Å up, and the energies include that. No barrier to that was calculated.", "The search drew one of the face's own Cu atoms 5.4 Å up in the products, and the energies include that. No barrier to that was calculated.", "Other bonds changed too, or an inhibitor was pushed up, and the energies include that."]}}, "log10_rate_of_the_fastest_reaction_per_site_per_second": {"r²SCAN+rVV10": [-21.1, -17.7, -15.3], "rev-vdW-DF2": [-19.7, -16.5, -14.3], "optB88-vdW": [-14.9, -12.6, -11.1], "spread": [6.2, 5.1, 4.2]}}, "SiOCH": "It wasn't calculated, since this layer isn't shown to stay at any of these temperatures, by any of the methods."}, "precursor_on_a_layer_with_one_molecule_missing": {"Cu(111)": {"note": "These take the layer as given, though r²SCAN+rVV10 doesn't show it to stay at 350 °C.", "cell": "1.48 nm², with 199 atoms in the slab and its layer, 2×2 k-points and a cutoff of 510 eV", "whole_molecule": {"held_by": "no bond or hydrogen bond, going by distances", "shortest_distances_Å": {"its Al to an inhibitor's H": 2.66}, "height_of_its_Al_above_the_undisturbed_layer's_highest_heavy_atom_Å": 3.3, "bader_charge_of_the_bound_molecule_e": -0.01, "binding_energy_eV": {"r²SCAN+rVV10": -0.66, "rev-vdW-DF2": -0.62, "optB88-vdW": -0.96, "spread": "0.34 eV (52%)"}, "vibrations": "estimated", "desorption": {"log10_rate_constant_per_second": {"r²SCAN+rVV10": [12.9, "at once", "at once"], "rev-vdW-DF2": ["at once", "at once", "at once"], "optB88-vdW": [9.3, 11.3, 12.6]}}}, "fastest_reaction_by_r²SCAN+rVV10_at_250_C": {"equation": "Al(iBu)₃ → C₁₂H₂₆Al* + H*, by C–H scission", "doubts": ["Some of these results are doubtful; see the notes after them."], "sort": "scission of one of its C–H bonds", "lengths_at_its_top_Å": {"C–H, parting": 1.83}, "barrier_eV": {"r²SCAN+rVV10": 1.6, "rev-vdW-DF2": 1.88, "optB88-vdW": 1.91, "spread": "0.31 eV (19%)"}, "reaction_energy_eV": {"r²SCAN+rVV10": 0.39, "rev-vdW-DF2": 0.84, "optB88-vdW": 0.55, "spread": "0.45 eV (115%)"}, "vibrations": "estimated", "log10_prefactor_per_second_at_250_C": 10.7, "notes_on_the_results": {"doubts": ["By r²SCAN+rVV10 at 250 °C its H could return within a second, so its rate holds only if that H is carried off."]}}, "log10_rate_of_the_fastest_reaction_per_site_per_second": {"r²SCAN+rVV10": [-15.0, -13.0, -11.7], "rev-vdW-DF2": [-18.7, -16.1, -14.2], "optB88-vdW": [-15.1, -13.1, -11.8], "spread": [3.7, 3.1, 2.5]}}, "SiOCH": "It wasn't calculated, since this layer isn't shown to stay at any of these temperatures, by any of the methods."}, "comparison": {"about": "These are calculated steps on ideal slabs, and no forecast of whether or where a film grows, even where the methods agree. A rule that we built on such steps called 22 of 50 published cases of selective deposition rightly (44%), where always saying “no selectivity” gets 25. What follows comes from the same states as the rates above. The precursor's uptake is how often an empty site gains it for at least a second. Where the bound molecule stays that long, every collision is assumed to count, less any that a calculated saddle before that state turns back. Otherwise it's the collisions times the chance of its likeliest reaction that leaves its central atom there. It has a range where a product can fall back or carry that atom off, or where the whole molecule, if it ignored its neighbours, would fill most sites but leaves within a second, as the further step that uses that state up takes a second or no time. Where r²SCAN+rVV10 has a by-product leave within that second, its calculated exit is the further step, and gives no range. By our own criterion the inhibitor stays where a lone molecule takes the layer's form within 100 s at 100 Pa, and then can't return to the gas within a second. A form that loses an H to a metal, or an acidic one to a bare metallic nitride's N or a metal's adsorbed O (whose hop to the metal is assumed), stays instead unless it's over 0.2 eV uphill in free energy, with that H adsorbed or gone as H₂ at 0.1 Pa, and always where we lack the H's energy. The layer is then taken to be complete, unless heat removes one of its molecules, or takes one over the top of a scission on a metal (other than a β hydrogen's), within a second, which may only thin it, and the precursor then has no rate. Nor has it where a form that wouldn't last crosses such a top, or loses one of two fragments other than H, sooner than it returns to the gas. Otherwise, where no form stays the surface is taken to be clean, though a few molecules may still break there, and where only another form does, whose layer wasn't calculated, the precursor has no rate. A layer is full by our own cut-off on what a further molecule gains, and a missing molecule's site is as it was before the inhibitor came. Further bonds, cross-links and reactions of a molecule's leftover ligands are left out, and only a few sorts of loss were searched. A form that has given off a by-product is assumed not to return, though on a hydroxylated oxide it might, by taking a neighbouring OH's proton.", "the_inhibitor's_fate": {"Cu(111)": {"note": "These leave out its decomposition, which has no calculated rate.", "r²SCAN+rVV10": ["stays but may not fill its layer", "stays only if its by-product can't return", "doesn't stay"], "rev-vdW-DF2": ["doesn't stay", "doesn't stay", "doesn't stay"], "optB88-vdW": ["doesn't stay", "doesn't stay", "doesn't stay"]}, "SiOCH": {"r²SCAN+rVV10": ["doesn't stay by the paths that were found", "doesn't stay by the paths that were found", "doesn't stay"], "rev-vdW-DF2": ["doesn't stay by the paths that were found", "doesn't stay by the paths that were found", "doesn't stay"], "optB88-vdW": ["doesn't stay by the paths that were found", "doesn't stay by the paths that were found", "doesn't stay"], "HSE06-D3(BJ)": ["doesn't stay by the paths that were found", "doesn't stay by the paths that were found", "doesn't stay"], "ωB97M-V": ["doesn't stay by the paths that were found", "doesn't stay by the paths that were found", "doesn't stay"]}}, "log10_of_the_precursor's_uptake_on_Cu(111)_over_that_on_SiOCH": {"without the inhibitor": {"r²SCAN+rVV10": [0.0, 0.0, 0.0], "rev-vdW-DF2": [0.0, -0.5, "-1.1 to 0.2"], "optB88-vdW": [0.0, 0.0, -0.3], "spread": [0.0, 0.5]}}, "at_250_C": {"the inhibitor": "By r²SCAN+rVV10, on Cu(111) the inhibitor stays only if its by-product can't return, and on SiOCH it doesn't stay by the paths that were found. On Cu(111) the layer's form lasts only if the H that it loses is carried off. On Cu(111) H₂O removes a better-held molecule of the layer in about 10^-1 s (C₆H₆N* + H₂O → aniline + OH*, +0.2 eV), which may only thin it, as it's crowded. What that leaves can differ from the calculated gap. On Cu(111) the full layer's free energy is about 1.7 eV a cell above that of the clean face, with its by-product at 0.1 Pa, so it may not fill. On Cu(111) no rate is given for the layer's loss by heat. By rev-vdW-DF2 and optB88-vdW, on Cu(111) it doesn't stay.", "without the inhibitor": "By r²SCAN+rVV10, on Cu(111) the precursor is taken up by reacting (Al(iBu)₃ → AlC₈H₁₈* + C₄H₈* + H*, in which further bonds part too), at about 10^4 s⁻¹. On Cu(111) that holds only if the H that it loses doesn't return. On SiOCH the precursor is taken up by reacting (O–H* + Al(iBu)₃ → O–Al(iBu)₂* + isobutane), at about 10^4 s⁻¹. Its calculated uptake is within tenfold on the two by all 3 methods. It's over 1 s⁻¹ on both by all 3 methods."}}, "run_times": {"about": "Measured hours of all the calculations that this pair draws on, most of which other records share. A card is a GPU.", "programs": ["dft", "dft", "PET-MAD-S 1.6.0", "dft-python", "simple-dftd3 1.7"], "r²SCAN+rVV10": {"core_hours": 2318.75}, "rev-vdW-DF2": {"core_hours": 207.3}, "optB88-vdW": {"core_hours": 210.08}, "HSE06-D3(BJ)": {"core_hours": 11.39, "card_hours": 0.08}, "ωB97M-V": {"core_hours": 22.41, "card_hours": 0.16}, "searches, and other runs": {"core_hours": 1005.51, "card_hours": 0.24}}}